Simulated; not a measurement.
{"formula": "Ag2MnCr2S6", "space_group": "C2/m", "property": "electric field gradients and quadrupole couplings", "method": {"name": "r²SCAN", "program": "dft", "known_error": "In our tests on 74 crystals, none a known magnet or with a U, 83 quadrupole couplings lay typically 10% from the measured ones, but small ones can be far off, and in four salts with nearly degenerate d orbitals Fe's Mössbauer splittings were mostly 1.6 to 3 times too large."}, "notes": ["The gradients are for atoms at rest. Vzz is the tensor's principal value of largest size. A coupling is the size of eQVzz/h, for the isotope's tabulated quadrupole moment Q (Stone, IAEA, INDC(NDS)-0833, 2021). A site's number counts its element's sites in the structure's order.", "The gradients are those of the magnetic state, whose order, uneven filling of the orbitals or slight distortion can give a site a gradient or an asymmetry that the structure's symmetry forbids. Where it makes a site's atoms differ, the largest is given. An NQR line leaves out the hyperfine field of that order, which would split it.", "The remaining notes are on the crystal's structure and ground state.", "A non-collinear magnetic order, of which none was calculated, may be lower.", "r²SCAN can choose the wrong magnetic order, or give one to a crystal that really has none."], "caution": "Some of these results are doubtful; see the notes after them.", "structure": {"cell": {"a": 6.039, "b": 10.418, "c": 7.238, "beta": 98.15}, "sites": [["Ag", "4g", 0, 0.1524, 0], ["Mn", "2c", 0, 0, 0.5], ["Cr", "4h", 0, 0.3385, 0.5], ["S", "4i", 0.356, 0, 0.6825], ["S", "8j", 0.1337, 0.165, 0.3228]], "relaxed_in": "r²SCAN", "starting_structure": "a calculated one from the Alexandria database"}, "values": {"sites": {"Ag": {"Vzz_1e21_V_per_m2": -20.2, "asymmetry": 0.04}, "Mn": {"Vzz_1e21_V_per_m2": -1.96, "asymmetry": 0.49, "Vzz_axis": "towards a neighbouring S", "isotope": "55Mn", "quadrupole_coupling_size_MHz": 15.6, "highest_NQR_line_MHz": 4.5}, "Cr": {"Vzz_1e21_V_per_m2": 1.66, "asymmetry": 0.5, "isotope": "53Cr", "quadrupole_coupling_size_MHz": 6.04, "highest_NQR_line_MHz": 3.14}, "S1": {"Vzz_1e21_V_per_m2": 4.32, "asymmetry": 0.33, "isotope": "33S", "quadrupole_coupling_size_MHz": 7.25, "highest_NQR_line_MHz": 3.69}, "S2": {"Vzz_1e21_V_per_m2": 4.19, "asymmetry": 0.85, "isotope": "33S", "quadrupole_coupling_size_MHz": 7.04, "highest_NQR_line_MHz": 3.92}}}, "ground_state": {"method": "r²SCAN", "program": "dft", "energy_above_hull_meV_per_atom": 35, "magnetic_order": "antiferromagnetic"}, "notes_on_the_results": {"notes": ["By Löwdin's projections, Mn's d orbitals hold 5.36 electrons, and dxy + dx²−y² − (dxz + dyz)/2 − dz² is −0.05, with z along the axis of Vzz. These counts move charge from anions to cations, so they compare only between sites with like neighbours, and to about 0.03 electron. A positive imbalance makes Vzz more positive, but uneven p orbitals, which aren't counted, often outweigh it.", "Where the asymmetry is near 1, Vzz's sign and axis say little.", "The remaining notes are on the crystal's structure and ground state.", "Without a U, the gap in r²SCAN of a compound with moments on an open d shell can be several times too narrow."]}, "run_times": {"this_property": ["r²SCAN single point with electric field gradients (22 atoms, 96 k-points, spin-polarised): 31 s on 16 vCPUs (AMD EPYC).", "r²SCAN single point (22 atoms, 96 k-points, spin-polarised): 38 s on 16 vCPUs (AMD EPYC).", "Together these used 18 vCPU-minutes."]}}